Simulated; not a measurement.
{"formula": "CeFeSi2", "space_group": "P-1", "property": "altermagnetism and spin splitting", "method": {"name": "r²SCAN", "program": "dft", "known_error": "Its classing of a given order agreed with a second analysis for all 137 antiferromagnets in our tests, so it is as sure as the calculated order and structure."}, "notes": ["These values belong to the calculated collinear order, which may well not be the real one, and another order would have others.", "The remaining notes are on the crystal's structure and ground state.", "r²SCAN leaves the 4f electron of trivalent Ce at the Fermi level, which can make an insulator a metal. A partly filled 4f shell has several states in r²SCAN, and a calculation can end in one that is up to 0.1 eV per atom above the lowest.", "r²SCAN can give a metal moments that are too large, or that the real one lacks, and can choose the wrong order."], "structure": {"cell": {"a": 4.044, "b": 4.317, "c": 8.089, "alpha": 75.62, "beta": 89.85, "gamma": 89.85}, "sites": [["Ce", "2i", 0.2484, 0.3876, 0.2079], ["Fe", "2i", 0.2504, 0.1132, 0.6118], ["Si", "2i", 0.2501, 0.0484, 0.9063], ["Si", "2i", 0.2496, 0.6744, 0.5029]], "relaxed_in": "r²SCAN", "starting_structure": "a calculated one from the Materials Project"}, "values": {"is_altermagnet": false, "largest_spin_moment_within_a_sphere_μB": 1.34}, "ground_state": {"method": "r²SCAN", "program": "dft", "energy_above_hull_meV_per_atom": 0, "magnetic_order": "antiferromagnetic"}, "notes_on_the_results": {"notes": ["In the calculated order, Fe spins are opposed in half of the Fe–Fe pairs at 3.03 Å and in half at 3.94 Å. In the calculated order, Ce spins are opposed in half of the Ce–Ce pairs at 3.84 Å and in all at 4.04 Å. The real crystal's pattern can be another.", "It isn't an altermagnet, since a translation takes one spin's atoms to the other's, which makes the two spins' bands the same at every k-point. None of the orders that were searched is one.", "The remaining notes are on the crystal's structure and ground state.", "The crystal's structure is within 0.1 Å of space group P2_1/m.", "The crystal's relaxation began in space group Cmcm with 8 atoms in the primitive cell, and didn't keep that symmetry.", "Against the structure on which the magnetic orders were first compared, the lowest one's relaxation shifts atoms by up to 0.35 Å."]}}